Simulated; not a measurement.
{"formula": "LaAsTe", "space_group": "Pnma", "property": "Bader charges", "method": {"name": "r²SCAN+rVV10, with Bader's analysis of the density", "program": "our DFT code", "known_error": "In our tests on over 100 crystals, our DFT code's and VASP's mean charges of an element differed by 0.01 e in the median, and by about 0.3 e at most, in perchlorates, where our DFT code's match a calculation with all the electrons."}, "notes": ["A Bader charge is not an oxidation state: in a salt it's usually smaller, and in an alloy it also counts how the atoms share the space.", "Our own script averages the atoms' charges, and gives any maximum of the density on a bond between two like atoms of a non-metal or metalloid to those atoms.", "The values leave out spin–orbit coupling.", "The remaining notes are on the crystal's structure and ground state.", "The ground state's two gaps alone don't show whether spin–orbit coupling has inverted the bands."], "caution": "The crystal's structure or ground state is in some doubt; see the notes after the results.", "values": {"mean_charges_e": {"La": 1.66, "As": -0.6, "Te": -1.06}, "mean_basin_volumes_Å3": {"La": 21.9, "As": 26.3, "Te": 37.2}}, "structure": {"cell": {"a": 7.902, "b": 4.179, "c": 10.343}, "sites": [["La", "4c", 0.2233, 0.25, 0.1559], ["As", "4c", 0.0879, 0.25, 0.4615], ["Te", "4c", 0.0919, 0.25, 0.8491]], "relaxed_in": "r²SCAN+rVV10", "starting_structure": "a measured one from the Crystallography Open Database"}, "ground_state": {"method": "r²SCAN+rVV10", "program": "our DFT code", "energy_above_hull_meV_per_atom": 0, "magnetic_order": "none"}, "notes_on_the_results": {"notes": ["The remaining notes are on the crystal's structure and ground state.", "In r²SCAN+rVV10, a gap as narrow as this crystal's is often half the real one, or less."]}, "run_times": {"this_property": ["Our DFT code, r²SCAN+rVV10 single point with Bader charges (12 atoms, 120 k-points): 36 s on 4 vCPUs (AMD EPYC)."]}}